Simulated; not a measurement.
{"formula": "Ti4As3", "space_group": "I-43d", "property": "plasma frequency and Fermi velocity", "method": {"name": "r²SCAN", "program": "The DFT code and BoltzTraP2 26.3.1", "known_error": "In our tests on 28 metals, its plasma frequencies missed the measured ones by 13% in the median and were mostly too high, most of all in the magnets Fe and FeSn, at 1.7 and 2.6 times the measured."}, "notes": ["BoltzTraP2 interpolated the bands from 256 irreducible k-points. The sums over the Fermi surface are at 300 K, without spin–orbit coupling. The plasma frequency is Drude's, unscreened. All electrons are taken to have one mean free path λ, which isn't calculated. Correlations that make electrons heavier are left out."], "structure": {"cell": {"a": 7.662}, "sites": [["Ti", "16c", 0.0751, 0.0751, 0.0751], ["As", "12a", 0.375, 0, 0.25]], "relaxed_in": "r²SCAN", "starting_structure": "a calculated one from the Materials Project"}, "values": {"plasma_frequency_eV": 2.56, "rms_fermi_velocity_1e5_m_per_s": 2.22, "resistivity_times_mean_free_path_1e-16_ohm_m2": 17.9}, "ground_state": {"method": "r²SCAN", "program": "dft", "energy_above_hull_meV_per_atom": 39, "magnetic_order": "none"}, "notes_on_the_results": {"notes": ["On their own k-mesh, these sums have 0.82 states per eV and atom at the Fermi level."]}, "run_times": {"this_property": ["r²SCAN single point with band energies, 2 runs (14 atoms, 6×6×6 k-mesh): 19 s (bands at 20 k-points) and 24 s (bands at 47 k-points) on 4 vCPUs (AMD EPYC).", "r²SCAN single point with band energies, 5 runs (14 atoms, 6×6×6 k-mesh): from 16 s (bands at 104 k-points) to 32 s (bands at 320 k-points) on 16 vCPUs (AMD EPYC), summing to 2.3 min.", "BoltzTraP2, band interpolation and Boltzmann transport, 4 runs (14 atoms, 9 bands): from 3 s (20 irreducible k-points) to 5 s (256 irreducible k-points) on 4 vCPUs, summing to 15 s.", "Together these used 41 vCPU-minutes."]}}